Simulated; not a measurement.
{"formula": "CuFeAlO4", "space_group": "P2_1", "property": "altermagnetism and spin splitting", "method": {"name": "r²SCAN+U (U = 3 eV on Cu and 2.5 eV on Fe)", "program": "dft", "known_error": "Its classing of a given order agreed with a second analysis for all 137 antiferromagnets in our tests, so it is as sure as the calculated order and structure."}, "notes": ["The remaining notes are on the crystal's structure and ground state.", "In our tests on ten oxides and oxychlorides of divalent Cu, the gap in r²SCAN with a U missed measured ones by 0.4 eV on average, and was from 1.0 too narrow to 0.4 too wide.", "r²SCAN+U can choose the wrong magnetic order, or give one to a crystal that really has none.", "Where Cu is beyond divalent, the gap and the moments can be false: r²SCAN with a U gave both to LaCuO₃, whose films are paramagnetic metals (Wang et al., arXiv:2504.07369, 2025).", "With a U, an order of the d orbitals can distort a crystal far more than it really does."], "structure": {"cell": {"a": 5.736, "b": 8.401, "c": 5.776, "beta": 90.87}, "sites": [["Cu", "2a", 0.002, 0, 0.2526], ["Cu", "2a", 0.2479, 0.7442, 0.5013], ["Fe", "2a", 0.2481, 0.1211, 0.7526], ["Fe", "2a", 0.2586, 0.3762, 0.2438], ["Al", "2a", 0.2493, 0.7491, 0.0009], ["Al", "2a", 0.4975, 0.497, 0.7493], ["O", "2a", 0.0158, 0.7624, 0.7768], ["O", "2a", 0.0335, 0.7336, 0.2424], ["O", "2a", 0.2603, 0.4915, 0.5244], ["O", "2a", 0.2635, 0.5181, 0.9791], ["O", "2a", 0.2637, 0.9818, 0.0193], ["O", "2a", 0.2672, 0.0043, 0.4737], ["O", "2a", 0.4765, 0.7323, 0.7577], ["O", "2a", 0.4951, 0.767, 0.2247]], "relaxed_in": "r²SCAN+U (U = 3 eV on Cu and 2.5 eV on Fe)", "starting_structure": "a calculated one from the Open Quantum Materials Database"}, "values": {"is_altermagnet": false, "largest_spin_moment_within_a_sphere_μB": 3.78, "best_other_order_less_best_altermagnet_meV_per_magnetic_atom": -1.7}, "ground_state": {"method": "r²SCAN+U", "program": "dft", "energy_above_hull_meV_per_atom": 40, "magnetic_order": "antiferromagnetic"}, "notes_on_the_results": {"notes": ["In the calculated order, spins are parallel out to 2.89 Å, and opposed in all of the Cu1–Cu2 pairs at 2.93 Å and in all of the Cu2–Fe1 pairs at 3.34 Å. An element's sites are numbered as they come in the structure. The real crystal's pattern can be another.", "It isn't an altermagnet, since a translation takes one spin's atoms to the other's, which makes the two spins' bands the same at every k-point. Of the orders that were searched, the best altermagnet lies 1.7 meV per Cu or Fe atom higher. That compares the best order of each sort on the structure and k-points of the search's rougher runs, and so leaves out what each gains by relaxing.", "The remaining notes are on the crystal's structure and ground state.", "The crystal's relaxation began in space group P4_122 with 28 atoms in the primitive cell, and didn't keep that symmetry."]}}